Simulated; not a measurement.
{"formula": "BaPtS2", "space_group": "Cmcm", "property": "Seebeck coefficient against doping and temperature", "of": {"carriers": "electrons"}, "method": {"name": "Boltzmann equation at a constant relaxation time, on r²SCAN's bands with spin–orbit coupling and without rVV10", "program": "The DFT code and BoltzTraP2 26.3.1", "known_error": "In our tests on 18 doped crystals with gaps under 1 eV in r²SCAN, it missed 76 measured coefficients by 24 μV/K in the median, and nine in ten by under 100."}, "notes": ["BoltzTraP2 interpolated the bands from 463 k-points that symmetry leaves distinct, and misses further points near the edges by about 1 meV.", "Each mass is that of one parabolic band with as many electrons and the same conductivity or Seebeck coefficient. Those are of the electrons alone, and count the undoped crystal's own among them.", "The values without an axis are for grains of all orientations side by side.", "While one sign of carrier conducts, the coefficient depends on how the relaxation time changes with energy, and not on its length. The second set of values has scattering in proportion to the density of states, which in doped crystals missed measurements by more, nearly always falling short, and sometimes had the wrong sign.", "The highest power factor is sought among the dopings of 10¹⁷ to 10²¹ per cm³ that give the coefficient the carriers' own sign, and leave the Fermi level within 0.5 eV of the gap.", "Doping only moves the Fermi level in the static crystal's bands, which is crude at 10²¹ per cm³. Phonon drag and polarons are left out, and whether the crystal can be so doped or so heated isn't calculated."], "caution": "Some of these results are doubtful; see the notes after them.", "values": {"net_doping_per_cm3": [1e+18, 1e+19, 1e+20, 1e+21], "seebeck_coefficient_microvolt_per_K": {"300 K": [-175, -283, -167, -73], "600 K": [-28, -88, -248, -117], "900 K": [-34, -47, -146, -140]}, "seebeck_coefficient_with_scattering_by_density_of_states_microvolt_per_K": {"300 K": [-326, -205, -48, -54], "600 K": [-123, -142, -134, -83], "900 K": [-37, -46, -102, -105]}, "seebeck_coefficient_by_axis_microvolt_per_K": {"a": {"300 K": [-381, -302, -194, -75], "600 K": [-343, -348, -291, -119], "900 K": [-311, -310, -291, -145]}, "b": {"300 K": [-422, -268, -118, -60], "600 K": [-330, -316, -222, -98], "900 K": [-292, -288, -255, -124]}, "c": {"300 K": [-27, -281, -173, -73], "600 K": [93, 30, -232, -120], "900 K": [64, 52, -68, -141]}}, "conductivity_over_relaxation_time_1e18_per_ohm_m_s": {"300 K": [0.082, 0.4, 3.8, 36], "600 K": [1.6, 1.6, 4.0, 35], "900 K": [5.7, 5.7, 6.7, 33]}, "conductivity_over_relaxation_time_by_axis_1e18_per_ohm_m_s": {"a": {"300 K": [0.05, 0.3, 3.1, 38], "600 K": [0.88, 1.0, 3.6, 36], "900 K": [3.3, 3.4, 5.3, 34]}, "b": {"300 K": [0.047, 0.3, 2.5, 12], "600 K": [0.46, 0.55, 1.8, 11], "900 K": [1.3, 1.3, 2.0, 10]}, "c": {"300 K": [0.15, 0.61, 5.9, 59], "600 K": [3.4, 3.3, 6.5, 57], "900 K": [13, 12, 13, 55]}}, "undoped_seebeck_coefficient_microvolt_per_K": {"300 K": 32, "600 K": -22, "900 K": -33}, "undoped_seebeck_coefficient_with_scattering_by_density_of_states_microvolt_per_K": {"300 K": -312, "600 K": -120, "900 K": -36}, "undoped_seebeck_coefficient_by_axis_microvolt_per_K": {"a": {"300 K": -316, "600 K": -342, "900 K": -311}, "b": {"300 K": -460, "600 K": -331, "900 K": -292}, "c": {"300 K": 208, "600 K": 100, "900 K": 65}}, "undoped_conductivity_over_relaxation_time_1e18_per_ohm_m_s": {"300 K": 0.071, "600 K": 1.6, "900 K": 5.7}, "undoped_conductivity_over_relaxation_time_by_axis_1e18_per_ohm_m_s": {"a": {"300 K": 0.034, "600 K": 0.86, "900 K": 3.3}, "b": {"300 K": 0.029, "600 K": 0.45, "900 K": 1.3}, "c": {"300 K": 0.15, "600 K": 3.4, "900 K": 13}}, "undoped_carriers_of_each_sign_per_cm3": {"300 K": 9.5e+17, "600 K": 2.3e+19, "900 K": 8.9e+19}, "fermi_level_above_the_conduction_band_bottom_eV": {"300 K": [-0.06, -0.01, 0.08, 0.22], "600 K": [-0.06, -0.05, 0.03, 0.21], "900 K": [-0.05, -0.05, -0.01, 0.18]}, "conductivity_mass_in_electron_masses": {"300 K": [0.71, 0.71, 0.73, 0.77], "600 K": [0.75, 0.75, 0.76, 0.81], "900 K": [0.81, 0.81, 0.81, 0.86]}, "seebeck_mass_in_electron_masses": {"300 K": [0.91, 0.95, 1.5, 2.5], "600 K": [1.8, 1.9, 2.0, 2.2], "900 K": [2.0, 2.0, 2.0, 1.9]}, "highest_power_factor_over_relaxation_time_1e10_W_per_m_K2_s": {"300 K": 24, "600 K": 51, "900 K": 66}, "doping_at_that_power_factor_per_cm3": {"300 K": 5e+20, "600 K": 6e+20, "900 K": 8e+20}, "seebeck_coefficient_at_that_power_factor_microvolt_per_K": {"300 K": -111, "600 K": -150, "900 K": -154}, "gap_of_these_bands_eV": 0.21}, "structure": {"cell": {"a": 6.713, "b": 10.636, "c": 5.701}, "sites": [["Ba", "4c", 0, 0.3483, 0.25], ["Pt", "4a", 0, 0, 0], ["S", "8g", 0.238, 0.095, 0.25]], "relaxed_in": "r²SCAN+rVV10", "starting_structure": "a calculated one from the Alexandria database"}, "ground_state": {"method": "r²SCAN+rVV10", "program": "dft", "energy_above_hull_meV_per_atom": 77, "magnetic_order": "none"}, "notes_on_the_results": {"notes": ["The undoped crystal's own electrons and holes change the coefficient by 10 μV/K or more up to 10¹⁸ per cm³ at 300 K, up to 10²⁰ at 600 K and up to 10²⁰ at 900 K, and the second set's often at heavier doping and lower temperature too. Those values hang on the gap, and on giving electrons and holes the same relaxation time. r²SCAN usually makes a gap too narrow. HSE06 gives these bands a gap of 0.92 eV.", "The bands have a gap of 0.21 eV, against a gap of 0.18 eV without spin–orbit coupling.", "Within 0.3 eV of their bottom, the conduction bands have minima at Γ (one valley) and at a point near k = (0.47, 0, 0.29) (2 valleys, 0.13 eV higher). Here k is in the reciprocal axes of the conventional cell. Valleys with a barrier of under 15 meV between them count as one.", "The undoped values hang on the gap, and the coefficient above all on the assumption that electrons and holes have the same relaxation time. At 300 K the two sets disagree even in its sign, so the bands alone don't settle it.", "The remaining notes are on the crystal's structure and ground state.", "In r²SCAN+rVV10, a gap as narrow as this crystal's is often half the real one, or less."]}, "run_times": {"this_property": ["r²SCAN single point, 2 runs (8 atoms): 6 s (48 k-points) and 10 s (192 k-points) on 4 vCPUs (AMD EPYC).", "r²SCAN single point with band energies, 2 runs (8 atoms, 120 k-points): 8 s (bands at 5 k-points) and 20 s (bands at 108 k-points) on 4 vCPUs (AMD EPYC).", "r²SCAN+SOC single point with band energies, 3 runs (8 atoms, 105 k-points): from 10 s (bands at 45 k-points) to 36 s (bands at 195 k-points) on 16 vCPUs, summing to 68 s.", "BoltzTraP2, band interpolation and Boltzmann transport (8 atoms, 5 bands, 463 irreducible k-points): 5 s on 4 vCPUs (Intel Xeon).", "BoltzTraP2, band interpolation and search for valleys (8 atoms, 5 bands, 463 irreducible k-points): 3 s on 4 vCPUs (Intel Xeon).", "Together these used 22 vCPU-minutes."]}}